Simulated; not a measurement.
{"step": "CH3CNC* + O* → CH2CNC* + OH*", "face": "Rh(111)", "about": "Part of a network of reactions for the thermal atomic layer deposition of Rh on itself. The slab was cut from the crystal at rev-vdW-DF2's lattice (a = 3.811 Å), and is 6.6 Å thick, with its lowest 50% of atoms held. In rev-vdW-DF2's tests of this slab with Cl, CO and an adatom, a finer k-mesh than the energies' moved an energy of adsorption by up to 0.01 eV (0.6%), a wider cell (where the site was the same) by 0.04 eV (2.1%), and more held layers by 0.06 eV (3.0%), where the percentages are of those energies' mean size. The clean slab has no moment in rev-vdW-DF2, but r²SCAN+rVV10 has a magnetic state that is 3 meV an atom lower, which isn't used.", "method": "Plane-wave PAW DFT in our DFT code. rev-vdW-DF2 made the structures and vibrations, from starts that learned potentials proposed, and r²SCAN+rVV10, optB88-vdW and RPBE are single points on those structures. optB88-vdW is close kin to rev-vdW-DF2, so their agreement shows little, and RPBE has no dispersion, so it binds large fragments too weakly. A star marks what is adsorbed. Each fragment is alone in its cell on a clean face, where a film that grows is crowded and rough. Energies are electronic, with no zero-point energy unless they say so. The slab is Rh64, with its lowest 32 atoms held, in a cell of 1.01 nm² by 25 Å, with a dipole correction. Its k-mesh is 2×2 shifted for structures and 3×3 shifted for energies, which are extrapolated from a Gaussian smearing of 0.2 eV. Each energy had a search for lower electronic states. rev-vdW-DF2's also tested for a magnet, and the other methods have spin only where it found one. Wavenumbers are with the slab held still, so by the reduced mass the stretch of a bond to one of its atoms is too low, by up to about half where that atom is much the lighter. Reactants and products are each at their lowest found, and apart, from runs that aren't among those timed here. Atoms count as bonded within 1.22 times the sum of their covalent radii plus 0.1 Å, and hollows of different stacking aren't told apart.", "search": "The learned potential PET-MAD began 18 scans and 40 guesses with the bonds half made, and refined the lowest, which it also tried at 24 other places. Another learned potential climbed from 32 copies of the lowest tops. DFT tried 4 of the lowest paths, and a lower one may exist. Moves between sites and conformers are taken to be faster than the step. One calculator jumped between all these structures, which is the likely cause of any warning on its trajectory's energy.", "known_errors": ["Against 15 barriers of small molecules on Ru, Rh, Ir and NiAl, derived from measurements (three are those of functionals that match molecular beams, one of them RPBE), the mean absolute error was 0.41 eV (46% of the mean size) in rev-vdW-DF2, 0.50 (55%) in r²SCAN+rVV10, 0.35 (39%) in optB88-vdW and 0.16 (18%) in RPBE. On average rev-vdW-DF2 put the 7 from the gas 0.56 eV (77%) too low, the 5 splittings on the surface 0.29 eV (31%) too low and the 3 recombinations 0.28 eV (22%) too high. In rev-vdW-DF2, 29 differences between them of over 0.2 eV (0.87 on average) were 58% off, and 86% had the right sign. So rev-vdW-DF2 missed our pass mark (0.2 eV and 25%, with differences under 50% off and 85% right in sign). RPBE met it. Trends between faces are barely tested. No measured case had a halogen, a precursor or a large ligand, or was on Mo or a silicide.", "A random 162 steps were searched again on PET-MAD alone, about three times as hard and from another seed. In rev-vdW-DF2 its top was over 0.1 eV lower (about 14% of a typical barrier) in 24, and that much higher in 11. Only 10 of the lower ones were converged saddles that lead to the products, and those were at most 0.5 eV lower.", "As a test of the program alone, VASP made r²SCAN+rVV10 single points on the same structures for 1099 steps of smaller fragments without spin. Its barriers differed from our DFT code's by a mean 0.004 eV (0.6% of their mean size), and by at most 0.03."], "outcome": "The top is a saddle that was converged on DFT's forces, with a negative curvature along its mode. DFT relaxations from its two sides gave the structures before and after it. Those could stop at 0.05 eV/Å, so either may be a shelf and no true minimum.", "top_above_the_reactants_eV": {"rev-vdW-DF2": 1.08, "r²SCAN+rVV10": 1.09, "optB88-vdW": 1.14, "RPBE": 1.3, "range": "0.22 eV, 19% of their mean size (0.06 eV without RPBE)"}, "reaction_energy_eV": {"rev-vdW-DF2": 0.24, "r²SCAN+rVV10": 0.1, "optB88-vdW": 0.35, "RPBE": 0.6, "range": "0.50 eV, 155% of their mean size (0.25 eV without RPBE)", "signs": "agree"}, "rates": {"about": "By transition-state theory, at kT/h over the highest in free energy of the top and the two sides, with no tunnelling, diffusion or count of equivalent paths. Where two fragments meet, a constant is per site, and is to be multiplied by both coverages. The adsorbate's atoms vibrate harmonically on a rigid slab, with imaginary modes and those under 50 cm⁻¹ raised to that, which understates the entropy of what is loosely bound.", "°C": [200, 300, 400], "forward": {"rev-vdW-DF2_zero_point_change_to_the_top_eV": -0.15, "rev-vdW-DF2_prefactor_over_the_top_at_300_°C_per_s": "6.7e+11", "log10_rate_constant_per_s": {"rev-vdW-DF2": [1.9, 3.6, 4.9], "r²SCAN+rVV10": [1.7, 3.5, 4.7], "optB88-vdW": [1.2, 3.1, 4.4], "RPBE": [-0.4, 1.7, 3.2], "range": [2.3, 1.9, 1.7], "range_without_RPBE": [0.7, 0.5, 0.5]}}, "backward": {"rev-vdW-DF2_zero_point_change_to_the_top_eV": -0.11, "rev-vdW-DF2_prefactor_over_the_top_at_300_°C_per_s": "5.8e+12", "log10_rate_constant_per_s": {"rev-vdW-DF2": [5.0, 6.3, 7.3], "r²SCAN+rVV10": [3.4, 5.0, 6.2], "optB88-vdW": [5.5, 6.8, 7.7], "RPBE": [6.5, 7.6, 8.4], "range": [3.1, 2.6, 2.2], "range_without_RPBE": [2.1, 1.8, 1.5]}}}, "in_rev-vdW-DF2": {"apart": {"CH3CNC*": "C to 3 Rh; C to 1 Rh", "O*": "O to 3 Rh", "CH2CNC*": "C to 3 Rh; N to 1 Rh; C to 2 Rh; C to 1 Rh", "OH*": "O to 3 Rh"}, "along_the_path": {"before": {"eV_against_the_top_on_the_structures_mesh": -1.06, "parting_C4–H7_Å": 1.1, "forming_H7–O8_Å": 2.65, "bonded": "C to 3 Rh; C to 1 Rh; O to 3 Rh"}, "top": {"eV_against_the_top_on_the_structures_mesh": 0.0, "parting_C4–H7_Å": 1.45, "forming_H7–O8_Å": 1.2, "bonded": "C to 3 Rh; N to 1 Rh; C to 1 Rh; O to 3 Rh"}, "after": {"eV_against_the_top_on_the_structures_mesh": -0.3, "parting_C4–H7_Å": 2.2, "forming_H7–O8_Å": 0.99, "bonded": "C to 3 Rh; N to 1 Rh; C to 1 Rh; O to 2 Rh"}}, "at_the_top": {"bonds_to_the_slab_Å": {"C1–Rh(s)": [1.97, 2.03, 2.08], "N2–Rh(s)": [2.27], "C3–Rh(s)": [2.0], "O8–Rh(s)": [2.05, 2.07, 2.28]}, "own_bonds_Å": {"C1–N2": 1.33, "N2–C3": 1.4, "C3–C4": 1.4, "C4–H5": 1.1, "C4–H6": 1.09, "H7–O8": 1.2}, "bader_charge_e": -1.04, "bader_charges_e": {"C1": 0.24, "N2": -1.06, "C3": 0.26, "C4": -0.14, "H5": 0.05, "H6": 0.06, "H7": 0.43, "O8": -0.89}, "work_function_eV": {"clean": 5.43, "with_it": 5.25}, "d_band_centre_of_the_bonded_atoms_when_clean_eV": -1.77, "largest_move_of_a_slab_atom_Å": 0.21, "wavenumbers_cm-1": "1348i 136 183 221 271 294 359 408 435 459 504 537 555 649 860 898 1038 1175 1204 1232 1303 1428 2994 3084", "structure_Å": "C1 0.00 0.00 1.30; N2 -1.04 0.15 2.11; C3 -2.14 -0.70 1.97; C4 -3.11 -0.81 2.99; H5 -2.89 -0.34 3.95; H6 -3.66 -1.76 3.02; H7 -4.24 -0.21 2.31; O8 -5.07 0.07 1.48; Rh(s) 1.45 0.89 0.21; Rh(s) 0.21 -1.49 0.04; Rh(s) -1.30 0.98 0.01; Rh(s) -2.50 -1.44 0.15; Rh(s) -5.22 -1.43 0.06; Rh(s) -6.65 0.91 0.07; Rh(s) -3.95 0.94 -0.01"}}, "run_times": ["a search for a fragment's poses with the learned potential PET-MAD (71 atoms): 370 s on 16 vCPUs (AMD EPYC).", "a search for a step's saddles with the learned potential PET-MAD (72 atoms): 793 s on 16 vCPUs (AMD EPYC).", "rev-vdW-DF2 search for a saddle and its ends in our DFT code, with the learned potential PET-MAD choosing the steps, 2 runs (72 atoms): 407 to 652 s each on 16 vCPUs (AMD EPYC).", "rev-vdW-DF2 relaxation of a slab in our DFT code (64 atoms): 27 s on 16 vCPUs (AMD EPYC).", "rev-vdW-DF2 single point on a slab in our DFT code, with a search for lower electronic states, 3 runs (64 to 72 atoms): 18 to 745 s each on 16 vCPUs (AMD EPYC, Intel Xeon).", "r²SCAN+rVV10 single point on a slab in our DFT code, with a search for lower electronic states, 2 runs (64 to 72 atoms): 101 to 671 s each on 16 vCPUs (AMD EPYC, Intel Xeon).", "optB88-vdW single point on a slab in our DFT code, with a search for lower electronic states, 2 runs (64 to 72 atoms): 40 to 78 s each on 16 vCPUs (AMD EPYC, Intel Xeon).", "RPBE single point on a slab in our DFT code, with a search for lower electronic states, 2 runs (64 to 72 atoms): 29 to 56 s each on 16 vCPUs (AMD EPYC).", "searches for saddles and their ends with a learned potential, and not DFT (72 atoms): 14 s on one shared H100.", "rev-vdW-DF2 force constants of an adsorbate by finite differences in our DFT code, 2 runs (72 atoms): 748 to 789 s each on 16 vCPUs (Intel Xeon)."]}